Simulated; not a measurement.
{"formula": "InTeS", "space_group": "Cmcm", "property": "orbital make-up of the electronic states", "method": {"name": "r²SCAN+rVV10, with Löwdin's projections of the states", "program": "our DFT code", "known_error": "In our tests on 61 crystals, our DFT code and VASP agreed within 0.05 eV on a centre and 1 point on a share nine times in ten, but another choice of orbitals often changes a share by 10 to 60% of itself, and typically moves a centre by 0.1 eV, or by 0.3 for an early metal's d and 0.7 for a metal's p."}, "notes": ["Our DFT code projects the states on free atoms' orbitals, made orthogonal by Löwdin's method, and our own script averages over energy, so counts and shares are approximate.", "A shell's centre is the mean energy of the middle 80% of its filled states, over all its element's atoms, and its marks are the means around their 10% and 90% points. Its count includes its share of the bonds, so a formally empty shell has one too.", "Energies are from the Fermi level, and states are counted down to −17 eV. A shell may have gaps between its marks, so its centre is a mean and needn't be a level. Weight in a distant band can pull a mark far out, and the centre too.", "Densities of states are of both spins, and are converged to about 5%, except beside narrow peaks and in dips. Those at the Fermi level are averaged over about 0.1 eV, so beside a steep edge they take in its tail.", "The rest of the states lies in shells that aren't named, such as most elements' outer s, or in no orbital, as between the atoms.", "These states are calculated without spin–orbit coupling, which would split In 5p and Te 5p."], "values": {"filled_shells": {"In 5s": {"electrons_per_atom": 1.0, "centre_eV": -6.51, "lower_mark_eV": -11.9, "upper_mark_eV": -3.6}, "In 5p": {"electrons_per_atom": 1.6, "centre_eV": null, "lower_mark_eV": null, "upper_mark_eV": -2.4}, "Te 5s": {"electrons_per_atom": 1.8, "centre_eV": -11.52, "lower_mark_eV": -13.3, "upper_mark_eV": -6.1}, "Te 5p": {"electrons_per_atom": 4.1, "centre_eV": -3.24, "lower_mark_eV": -6.7, "upper_mark_eV": -1.0}, "S 3p": {"electrons_per_atom": 4.6, "centre_eV": -3.48, "lower_mark_eV": -6.2, "upper_mark_eV": -1.8}}, "states_at_the_fermi_level_per_eV_per_atom": 0.16, "mean_states_per_eV_per_atom_in_ranges_from_the_fermi_level": {"−1.5 to 0 eV": 0.28, "−0.3 to 0 eV": 0.13, "0 to 0.3 eV": 0.16, "0 to 1.5 eV": 0.37}, "shares_at_the_fermi_level_percent": {"Te 5p": 67, "S 3p": 10, "In 5s": 9, "Te 5s": 6, "In 5p": 5, "the rest": 3}, "states_at_the_fermi_level_per_eV_per_atom_of_its_element": {"In 5s": 0.042, "In 5p": 0.022, "Te 5s": 0.03, "Te 5p": 0.32, "S 3p": 0.048}}, "structure": {"cell": {"a": 3.977, "b": 14.038, "c": 5.622}, "sites": [["In", "4c", 0, 0.1796, 0.25], ["Te", "4c", 0, 0.522, 0.25], ["S", "4c", 0, 0.7992, 0.25]], "relaxed_in": "r²SCAN+rVV10", "starting_structure": "a calculated one from the Alexandria database"}, "ground_state": {"method": "r²SCAN+rVV10", "program": "our DFT code", "energy_above_hull_meV_per_atom": 84, "magnetic_order": "none"}, "notes_on_the_results": {"notes": ["Part of In 5p lies far down, among the s bands, which pull its lower mark down to −13.5 eV, and can pull its centre too, which comes out at −6.43 eV, so neither is given as a value.", "Within 1.5 eV of the Fermi level the density of states, per eV and atom and averaged over about 0.1 eV, is highest (0.64) at −1.40 eV. Within 1.5 eV of the Fermi level it is lowest (0.13) at −0.15 eV."]}, "run_times": {"this_property": ["Our DFT code, r²SCAN+rVV10 single point with density of states (6 atoms, 567 k-points, 3,468-point k-mesh for the density of states): 23 s on 16 vCPUs (AMD EPYC)."]}}